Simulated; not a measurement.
{"formula": "Zr4Fe3Ru", "space_group": "P4/mmm", "property": "altermagnetism and spin splitting", "method": {"name": "r²SCAN", "program": "dft", "known_error": "Its classing of a given order agreed with a second analysis for all 137 antiferromagnets in our tests, so it is as sure as the calculated order and structure."}, "notes": ["In the calculated order, spins are opposed in all of the Fe1–Fe2 pairs at 3.15 Å and in none of the Fe1–Fe1 pairs at 3.22 Å. An element's sites are numbered as they come in the structure. The real crystal's pattern can be another.", "The remaining notes are on the crystal's structure and ground state.", "r²SCAN puts the magnetic metals Cr, Fe and Co too low in energy beside many of their compounds, so one that has been made can seem unstable, most of all where that element is among its competing phases.", "r²SCAN can give a metal moments that are too large, or that the real one lacks, and can choose the wrong order."], "structure": {"cell": {"a": 3.22, "c": 12.712}, "sites": [["Zr", "2g", 0, 0, 0.1236], ["Zr", "2g", 0, 0, 0.3705], ["Fe", "1c", 0.5, 0.5, 0], ["Fe", "2h", 0.5, 0.5, 0.2479], ["Ru", "1d", 0.5, 0.5, 0.5]], "relaxed_in": "r²SCAN", "starting_structure": "a calculated one from the Alexandria database"}, "values": {"is_altermagnet": false, "largest_spin_moment_within_a_sphere_μB": 1.52}, "ground_state": {"method": "r²SCAN", "program": "dft", "energy_above_hull_meV_per_atom": 88, "magnetic_order": "antiferromagnetic"}, "notes_on_the_results": {"notes": ["It isn't an altermagnet, since a translation takes one spin's atoms to the other's, which makes the two spins' bands the same at every k-point. None of the orders that were searched is one."]}}